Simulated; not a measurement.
{"formula": "TiFeAs", "space_group": "P4/nmm", "property": "magnetic ground state among collinear orders", "method": {"name": "r²SCAN", "program": "dft", "known_error": "On metals of V to Ni other than oxides and halides in our tests, it told rightly whether a magnet has a net moment or is an antiferromagnet in 82 of 96, made strong magnets' net moments 14% too large on average, and gave moments to 13 of 22 that have no magnetic order. Its competing phases and elements may have used any of our builds. Put on one zero, their energies agreed within 0.13 meV per atom in nine of ten, but about one magnetic run in fifty ended in another state."}, "notes": ["The moments are spins alone, and a site's is that within a sphere whose radius is about 0.4 of its atom's shortest bond.", "r²SCAN puts the magnetic metals Cr, Fe and Co too low in energy beside many of their compounds, so one that has been made can seem unstable, most of all where that element is among its competing phases.", "Plain r²SCAN's moments in the antiferromagnetic metals that we tested were about right where the measured ones are large, but 1 to 2 μB too high where those are about 2 μB or less. Plain r²SCAN also gives moments, small or large, to many metals that have no magnetic order.", "In square sheets of Fe in tetrahedra, r²SCAN gives moments that are too large, and often a gap. Real crystals with such sheets are mostly metals, with smaller moments or, as in FeSe and LiFeAs, no magnetic order."], "caution": "Some of these results are doubtful; see the notes after them.", "values": {"magnetic_order": "antiferromagnetic", "kind_of_order_is_decided_in_this_method": true, "net_moment_μB_per_formula_unit": 0.0, "site_moments_μB": {"Ti": [0.45, -0.45], "Fe": [2.63, -2.63]}, "list_of_orders": [{"order": "the ground state's order (spins opposed in none of the Fe–Fe pairs at 2.53 Å and all at 6.73 Å)", "energy_meV_per_magnetic_atom": -26}, {"order": "spins opposed in none of the Fe–Fe pairs at 2.53 Å and half at 6.73 Å", "energy_meV_per_magnetic_atom": -11.4}, {"order": "parallel spins", "energy_meV_per_magnetic_atom": 0}, {"order": "spins opposed in 1/4 of the Fe–Fe pairs at 2.53 Å and none at 6.73 Å", "energy_meV_per_magnetic_atom": 115}, {"order": "spins opposed in all of the Fe–Fe pairs at 2.53 Å and none at 6.73 Å", "energy_meV_per_magnetic_atom": 383}]}, "structure": {"origin_choice": 2, "cell": {"a": 3.603, "c": 6.619}, "sites": [["Ti", "2c", 0.25, 0.25, 0.348], ["Fe", "2a", 0.75, 0.25, 0], ["As", "2c", 0.25, 0.25, 0.7379]], "relaxed_in": "r²SCAN", "starting_structure": "a calculated one from the Alexandria database"}, "ground_state": {"method": "r²SCAN", "program": "dft", "energy_above_hull_meV_per_atom": 26}, "notes_on_the_results": {"notes": ["By their coarse meshes of k-points, the list's energies can be several meV off.", "Spins are parallel out to 5.70 Å, and opposed in all of the Fe–Fe pairs at 6.62 Å and in all at 7.09 Å. The spins form alternating (001) layers, 6.6 Å apart.", "This is the lowest state found from 11 collinear starts. The list's distances and energies, per Fe, are from rougher runs with fewer k-points, on the structure relaxed from parallel spins. With the two compared states relaxed and with the full k-points, this state lies 34 meV per Fe below parallel spins. The list leaves out further states, from +190 up."]}}